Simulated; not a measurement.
{"formula": "SnWF6", "space_group": "C2/c", "property": "magnetic ground state among collinear orders", "method": {"name": "r²SCAN+U (U = 3 eV on W)", "program": "dft", "known_error": "On oxides and halides with a U in our tests, it told rightly whether a magnet has a net moment or is an antiferromagnet in 158 of 184, missed measured ordered moments by 0.3 μB on average, and gave an order to 10 of 11 that really have none. Its competing phases and elements may have used any of our builds. Put on one zero, their energies agreed within 0.13 meV per atom in nine of ten, but about one magnetic run in fifty ended in another state."}, "notes": ["The moments are spins alone, and a site's is that within a sphere whose radius is about 0.4 of its atom's shortest bond. That holds only a third to three quarters of a 4d or 5d ion's spin.", "A label such as F1 counts that element's sites, in the structure's order.", "The values with spin–orbit coupling rest on a further run, with no atom moved and the spins started along c. All the others leave it out.", "The gap in r²SCAN+U may be too narrow, but a U on Mo or W can also open a gap in a crystal that is really a metal.", "The magnetic orders were compared without spin–orbit coupling, which is strong on W, and can change which is lowest."], "caution": "Some of these results are doubtful; see the notes after them.", "values": {"magnetic_order": "ferromagnetic", "kind_of_order_is_decided_in_this_method": false, "net_moment_μB_per_formula_unit": 2.0, "magnetisation_T": 0.19, "site_moments_μB": {"W": 0.91, "F1": 0.03}, "with_spin_orbit": {"sizes_of_spin_moments_μB": {"W": 0.89}, "net_spin_moment_μB_per_formula_unit": 1.96}, "without_it_on_the_same_k_points": {"sizes_of_spin_moments_μB": {"W": 0.91}, "net_spin_moment_μB_per_formula_unit": 2.0}, "list_of_orders": [{"order": "spins opposed in all of the W–W pairs at 5.04 Å, half at 5.61 Å and half at 6.31 Å", "energy_meV_per_magnetic_atom": -0.3}, {"order": "spins opposed in all of the W–W pairs at 5.04 Å, half at 5.61 Å and all at 6.31 Å", "energy_meV_per_magnetic_atom": -0.3}, {"order": "spins opposed in all of the W–W pairs at 5.04 Å, half at 5.61 Å and none at 6.31 Å", "energy_meV_per_magnetic_atom": -0.2}, {"order": "parallel spins", "energy_meV_per_magnetic_atom": 0}]}, "structure": {"cell": {"a": 10.221, "b": 5.036, "c": 10.02, "beta": 102.92}, "sites": [["Sn", "4e", 0, 0.2476, 0.25], ["W", "4c", 0.25, 0.25, 0], ["F", "8f", 0.0831, 0.0836, 0.8761], ["F", "8f", 0.1438, 0.4317, 0.498], ["F", "8f", 0.1859, 0.1243, 0.1603]], "relaxed_in": "r²SCAN+U (U = 3 eV on W)", "starting_structure": "a calculated one from the Alexandria database"}, "ground_state": {"method": "r²SCAN+U", "program": "dft", "energy_above_hull_meV_per_atom": 0}, "notes_on_the_results": {"notes": ["By their coarse meshes of k-points, the list's energies can be several meV off.", "The lowest orders that were compared lie within 1 meV per magnetic atom of each other, so in this method the crystal would order only below about 10 K, if at all, unless other pairs of spins couple more strongly.", "The magnetic order is undecided, since the lowest states are too close to rank with confidence. One of them has opposed spins and no net moment, and the values are for another.", "No state is clearly lower than this one, of those found from 15 collinear starts. The list's distances and energies, per W, are from rougher runs with fewer k-points, on the structure relaxed from parallel spins. With the full k-points, and relaxed only where that promised a gain, the best other state lies 0.3 meV per W lower. That is so slight that parallel spins are shown by convention. The gap depends on the order: in r²SCAN+U and on the same k-points, another state, with opposed spins and no net moment, has a gap that is 0.14 eV wider. The list leaves out further states, from 0.0 up.", "The electrons with a U may settle in several states, and this is the lowest that a search found in this cell."]}}